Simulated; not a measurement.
{"material": "ZrO2 with Sr on 6.25% of the cation sites and W on 6.25% of the cation sites, stress-free", "wanted": "its permittivity, stiffness and piezoelectric constants", "series": ["Fluorite oxides with 2 Sr on cation sites and 2 W on cation sites, in a cell of 32 formula units, stress-free: the host changes", "ZrO2 with 2 X on cation sites and 2 W on cation sites, in a cell of 32 formula units, stress-free: the element X changes", "ZrO2 with n Sr on cation sites and n W on cation sites, in a cell of 32 formula units, stress-free: the number n changes"], "method": "Plane-wave PAW DFT in our DFT code, at 0 K, in a neutral periodic cell of 32 formula units, Zr28Sr2W2O64, with a smooth cutoff centred at 570 eV (510 in HSE06). Structures were searched with the learned potential PET-MAD, and relaxed on the forces of r²SCAN+rVV10. The cations are in one fixed quasi-random arrangement. The search for the tetragonal phase leans against forms in which Hf and Zr lose their eighth bond, so such a form can lie lower. The cell's edges are relaxed and its angles held, but for the monoclinic one. Values in r²SCAN, PBEsol, LDA and HSE06 are each relaxed again in that functional, on its own lattice. Gaps are between the last filled and the first empty level on four k-points that include Γ, after a search for lower electronic states. Optical permittivities and Born charges are by perturbation theory, on k-points that our DFT code refines. The ions' harmonic response, the stiffness and the Berry phases are by finite differences on the k-point (¼, ¼, ¼), and in HSE06 on those four points.", "definitions": "Permittivities are relative and at fixed strain, stiffnesses are at fixed field, and piezoelectric constants are the proper ones. All are those of one domain, with no part from moving walls, hopping defects or a change of phase. Axes 1, 2 and 3 are x, y and z, which lie along or near each cell's a, b and c. In the polar phase a is the long axis, and c points along the polarisation as counted from the fluorite structure. The tetragonal phase has a cell like the fluorite's, and its fourfold axis is that of its largest shift, which is usually a. d33f is along c, with the plane across it clamped. A mean is a third of the trace. The effective polar frequency is that at which one vibration with all the Born charges' strength would give the ions' part of the permittivity. The shifts are means along axis 3, for a field or a strain along it, and linearity is tested only there. Coordinations are Hoppe's effective ones.", "known_errors": ["Mean errors of r²SCAN+rVV10 against measurements at room temperature, with marks that were set beforehand: monoclinic and polar fluorites' static permittivity, 17% on 4 values (mark 25%); bulk yttria-stabilised zirconia's static permittivity, 21% on 4 values (mark 20%) and 44% on 1 change with doping, which misses; doped tetragonal and cubic films' static permittivity, 41% on 6 values (mark 25%), which misses; yttria-stabilised zirconia's optical permittivity, 9% on 1 value (mark 10%).", "For HfO2 and its alloys alone, the sizes were off by these amounts: static permittivity −31 to +145% (8 values).", "For ZrO2 and its alloys alone, the sizes were off by these amounts: static permittivity −11 to +27% (6 values); optical permittivity +9% (1 value).", "Laboratories differ by up to about half on these permittivities. Stiffnesses, piezoelectric constants, strained films and uncompensated vacancies weren't checked against measurements.", "Against denser k-meshes, in one or two doped cells, the semilocal permittivities, stiffnesses and e33 moved by 0.2% at most, and the shears' e by under 2%, but the one k-point splits tetragonal HfO2's two equal principal values by up to 6%.", "In 16 polar cells VASP, along our DFT code's patterns of shifts, differed on average by 2.9% in the ions' part of ε33, 3.7% in e33 and 0.6% in C33.", "In 3 doped hafnias, the standard deviation between two or three quasi-random arrangements was 0 to 2% in the monoclinic phase's mean static permittivity, 1 to 5% in the polar one's, 18 to 39% in the tetragonal one's and 7 to 43% in e33.", "In 5 doped zirconias, the standard deviation between two or three quasi-random arrangements was 0 to 1% in the monoclinic phase's mean static permittivity, 1 to 10% in the polar one's, 2 to 7% in the tetragonal one's and 3 to 32% in e33."], "doubts": ["Some of these results are doubtful; see the notes after them."], "phases": {"polar orthorhombic (Pca2₁)": {"mean_static_permittivity": {"r²SCAN+rVV10": 28.3, "r²SCAN": 31.3, "PBEsol": 29.4, "LDA": 27.0, "HSE06": 29.7}, "static_permittivity_11_22_33": {"r²SCAN+rVV10": [22.9, 30.4, 31.5], "r²SCAN": [23.4, 33.8, 36.7], "PBEsol": [24.2, 32.5, 31.5], "LDA": [22.7, 29.5, 28.9], "HSE06": [22.4, 31.2, 35.5]}, "mean_optical_permittivity": {"r²SCAN+rVV10": 5.09, "r²SCAN": 5.06, "PBEsol": 5.57, "LDA": 5.57, "HSE06": 4.65}, "e33_C_per_m2": {"r²SCAN+rVV10": -2.12, "r²SCAN": -2.66, "PBEsol": -1.84, "LDA": -2.02, "HSE06": -1.87}, "e31_C_per_m2": {"r²SCAN+rVV10": -2.4, "r²SCAN": -4.2, "PBEsol": -2.09, "LDA": -1.48, "HSE06": -3.01}, "e32_C_per_m2": {"r²SCAN+rVV10": -2.08, "r²SCAN": -2.79, "PBEsol": -1.83, "LDA": -1.66, "HSE06": -2.19}, "e15_C_per_m2": {"r²SCAN+rVV10": -0.29, "r²SCAN": -0.51, "PBEsol": -0.27, "LDA": -0.15, "HSE06": -0.45}, "e24_C_per_m2": {"r²SCAN+rVV10": 0.8, "r²SCAN": 0.64, "PBEsol": 0.82, "LDA": 0.86, "HSE06": 0.64}, "d33_pm_per_V": {"r²SCAN+rVV10": -4.0, "r²SCAN": -5.3, "PBEsol": -3.4, "LDA": -4.7, "HSE06": -2.4}, "d31_pm_per_V": {"r²SCAN+rVV10": -5.4, "r²SCAN": -23.3, "PBEsol": -4.6, "LDA": -1.5, "HSE06": -10.7}, "d32_pm_per_V": {"r²SCAN+rVV10": -2.7, "r²SCAN": -2.9, "PBEsol": -2.5, "LDA": -2.2, "HSE06": -2.8}, "d15_pm_per_V": {"r²SCAN+rVV10": -3.8, "r²SCAN": -11.4, "PBEsol": -3.8, "LDA": -1.9, "HSE06": -8.2}, "d24_pm_per_V": {"r²SCAN+rVV10": 10.3, "r²SCAN": 6.9, "PBEsol": 11.3, "LDA": 11.2, "HSE06": 9.3}, "d33f_pm_per_V": {"r²SCAN+rVV10": -6.38, "r²SCAN": -8.64, "PBEsol": -5.65, "LDA": -6.08, "HSE06": -5.37}, "C11_C22_C33_GPa": {"r²SCAN+rVV10": [310, 353, 340], "r²SCAN": [204, 330, 328], "PBEsol": [308, 344, 333], "LDA": [357, 367, 344], "HSE06": [238, 341, 353]}, "C23_C13_C12_GPa": {"r²SCAN+rVV10": [117, 94, 121], "r²SCAN": [99, 47, 71], "PBEsol": [119, 99, 124], "LDA": [130, 121, 150], "HSE06": [114, 69, 86]}, "C44_C55_C66_GPa": {"r²SCAN+rVV10": [78, 74, 109], "r²SCAN": [74, 56, 100], "PBEsol": [73, 70, 104], "LDA": [78, 80, 116], "HSE06": [73, 54, 88]}, "Hill_bulk_and_shear_moduli_GPa": {"r²SCAN+rVV10": [184, 95], "r²SCAN": [131, 82], "PBEsol": [185, 90], "LDA": [208, 98], "HSE06": [159, 83]}, "gap_eV": {"r²SCAN+rVV10": 3.0, "r²SCAN": 3.04, "PBEsol": 2.61, "LDA": 2.58, "HSE06": 4.25}, "lattice_constants_A": {"r²SCAN+rVV10": [5.285, 5.09, 5.113], "r²SCAN": [5.308, 5.103, 5.129], "PBEsol": [5.271, 5.08, 5.102], "LDA": [5.222, 5.044, 5.061], "HSE06": [5.319, 5.09, 5.119]}, "what_explains_them_in_r²SCAN+rVV10": {"volume_per_cation_site_A3": 34.39, "density_g_per_cm3": 6.218, "by_element": {"Sr": {"coordination": 6.8, "bond_A": 2.395, "bader_charge_e": 1.59, "mean_born_charge_e": 2.64, "shift_against_O_pm_per_MV_per_cm": 1.19, "shift_against_O_pm_per_percent_of_strain": -2.45}, "Zr": {"coordination": 6.6, "bond_A": 2.143, "bader_charge_e": 2.69, "mean_born_charge_e": 5.4, "shift_against_O_pm_per_MV_per_cm": 1.13, "shift_against_O_pm_per_percent_of_strain": -1.4}, "W": {"coordination": 6.1, "bond_A": 1.961, "bader_charge_e": 3.13, "mean_born_charge_e": 6.73, "shift_against_O_pm_per_MV_per_cm": 1.03, "shift_against_O_pm_per_percent_of_strain": -1.63}, "O": {"coordination": 3.2, "bond_A": 2.127, "bader_charge_e": -1.32, "mean_born_charge_e": -2.66}}, "largest_shear_stress_that_the_held_shape_leaves_GPa": 0.7, "anions'_mean_polar_shift_A": 0.275, "effective_polar_frequency_per_cm": 282, "ions'_part_of_the_permittivity_33": {"linear": 26.4, "between fields of ±1 MV/cm": 26.6}, "with_the_ions_clamped": {"e33_C_per_m2": 0.63, "C33_GPa": 419}, "ions'_part_of_e33_C_per_m2": {"linear": -2.75, "between strains of ±0.5%": -2.76}}}, "tetragonal (P4₂/nmc)": {"mean_static_permittivity": {"r²SCAN+rVV10": 40.7, "r²SCAN": 50.6, "PBEsol": 43.9, "LDA": 36.6, "HSE06": 43.8}, "static_permittivity's_principal_values": {"r²SCAN+rVV10": [23.3, 44.3, 54.5], "r²SCAN": [21.8, 50.8, 79.1], "PBEsol": [26.3, 48.5, 56.9], "LDA": [30.5, 33.1, 46.3], "HSE06": [21.2, 53.1, 57.1]}, "mean_optical_permittivity": {"r²SCAN+rVV10": 5.06, "r²SCAN": 5.01, "PBEsol": 5.54, "LDA": 5.57, "HSE06": 4.64}, "Hill_bulk_and_shear_moduli_GPa": {"r²SCAN+rVV10": [171, 54]}, "gap_eV": {"r²SCAN+rVV10": 3.16, "r²SCAN": 3.34, "PBEsol": 2.78, "LDA": 2.74, "HSE06": 4.5}, "lattice_constants_A": {"r²SCAN+rVV10": [5.239, 5.128, 5.111], "r²SCAN": [5.296, 5.129, 5.125], "PBEsol": [5.218, 5.118, 5.098], "LDA": [5.128, 5.098, 5.054], "HSE06": [5.312, 5.111, 5.112]}, "share_of_Hf_and_Zr_with_eight_bonds_of_those_that_vacancies_allow": {"r²SCAN+rVV10": 0.96, "r²SCAN": 0.75, "PBEsol": 0.93, "LDA": 0.96, "HSE06": 0.5}, "what_explains_them_in_r²SCAN+rVV10": {"volume_per_cation_site_A3": 34.33, "density_g_per_cm3": 6.23, "by_element": {"Sr": {"coordination": 7.8, "bond_A": 2.446, "bader_charge_e": 1.6, "mean_born_charge_e": 2.59, "shift_against_O_pm_per_MV_per_cm": 1.51}, "Zr": {"coordination": 6.5, "bond_A": 2.147, "bader_charge_e": 2.69, "mean_born_charge_e": 5.45, "shift_against_O_pm_per_MV_per_cm": 2.05}, "W": {"coordination": 4.6, "bond_A": 1.856, "bader_charge_e": 3.11, "mean_born_charge_e": 6.48, "shift_against_O_pm_per_MV_per_cm": 0.72}, "O": {"coordination": 3.0, "bond_A": 2.118, "bader_charge_e": -1.33, "mean_born_charge_e": -2.67}}, "largest_shear_stress_that_the_held_shape_leaves_GPa": 0.3, "anions'_mean_tetragonal_shift_along_a_b_c_A": [0.26, 0.12, 0.04], "effective_polar_frequency_per_cm": 227, "ions'_part_of_the_permittivity_33": {"linear": 46.1, "between fields of ±1 MV/cm": 47.4}}}, "monoclinic (P2₁/c)": {"mean_static_permittivity": {"r²SCAN+rVV10": 21.6, "r²SCAN": 22.7, "PBEsol": 22.6, "LDA": 21.0, "HSE06": 22.4}, "static_permittivity's_principal_values": {"r²SCAN+rVV10": [17.3, 23.1, 24.4], "r²SCAN": [18.1, 23.9, 26.1], "PBEsol": [18.3, 23.9, 25.7], "LDA": [17.0, 22.1, 23.8], "HSE06": [17.8, 23.0, 26.3]}, "mean_optical_permittivity": {"r²SCAN+rVV10": 4.96, "r²SCAN": 4.9, "PBEsol": 5.39, "LDA": 5.4, "HSE06": 4.54}, "Hill_bulk_and_shear_moduli_GPa": {"r²SCAN+rVV10": [143, 83]}, "gap_eV": {"r²SCAN+rVV10": 2.93, "r²SCAN": 2.91, "PBEsol": 2.53, "LDA": 2.54, "HSE06": 4.05}, "lattice_constants_A": {"r²SCAN+rVV10": [5.285, 5.148, 5.259], "r²SCAN": [5.352, 5.177, 5.244], "PBEsol": [5.303, 5.151, 5.235], "LDA": [5.234, 5.105, 5.208], "HSE06": [5.356, 5.175, 5.21]}, "what_explains_them_in_r²SCAN+rVV10": {"angles_deg": [90.0, 90.0, 98.8], "volume_per_cation_site_A3": 35.35, "density_g_per_cm3": 6.049, "by_element": {"Sr": {"coordination": 6.7, "bond_A": 2.378, "bader_charge_e": 1.58, "mean_born_charge_e": 2.64, "shift_against_O_pm_per_MV_per_cm": 0.47}, "Zr": {"coordination": 6.6, "bond_A": 2.141, "bader_charge_e": 2.68, "mean_born_charge_e": 5.34, "shift_against_O_pm_per_MV_per_cm": 0.64}, "W": {"coordination": 6.2, "bond_A": 1.968, "bader_charge_e": 3.13, "mean_born_charge_e": 6.9, "shift_against_O_pm_per_MV_per_cm": 0.69}, "O": {"coordination": 3.2, "bond_A": 2.129, "bader_charge_e": -1.32, "mean_born_charge_e": -2.63}}, "largest_shear_stress_that_the_held_shape_leaves_GPa": 1.3, "effective_polar_frequency_per_cm": 329, "ions'_part_of_the_permittivity_33": {"linear": 18.0, "between fields of ±1 MV/cm": 18.0}}}}, "changes": {"from": "ZrO2, stress-free", "the polar phase's mean static permittivity": {"r²SCAN+rVV10": 3.3, "r²SCAN": 5.5, "PBEsol": 3.0, "LDA": 2.5, "HSE06": 4.9, "methods_agree_on_the_sign": "yes"}, "the polar phase's e33, in C/m²": {"r²SCAN+rVV10": -0.46, "r²SCAN": -1.18, "PBEsol": -0.28, "LDA": -0.24, "HSE06": -0.46, "methods_agree_on_the_sign": "yes"}, "the polar phase's d33 with its plane clamped, in pm/V": {"r²SCAN+rVV10": -1.95, "r²SCAN": -4.74, "PBEsol": -1.36, "LDA": -1.32, "HSE06": -1.81, "methods_agree_on_the_sign": "yes"}, "the tetragonal phase's mean static permittivity": {"r²SCAN+rVV10": -8.0, "r²SCAN": -6.2, "PBEsol": -7.6, "LDA": -3.6, "HSE06": -8.5, "methods_agree_on_the_sign": "yes"}, "the monoclinic phase's mean static permittivity": {"r²SCAN+rVV10": 1.8, "r²SCAN": 2.6, "PBEsol": 2.0, "LDA": 1.5, "HSE06": 3.2, "methods_agree_on_the_sign": "yes"}}, "r²SCAN+rVV10_structure_of_the_polar_phase": {"cell_A": [[10.571, 0.0, 0.0], [0.0, 10.181, 0.0], [0.0, 0.0, 10.226]], "fractional_positions": {"Sr": "0.9907 0.9947 0.9963; 0.4905 0.4990 0.5014", "Zr": "0.9829 0.9911 0.5000; 0.0144 0.7556 0.7474; 0.0130 0.7591 0.2512; 0.9890 0.4923 0.9991; 0.9859 0.4913 0.4997; 0.0170 0.2559 0.7440; 0.0192 0.2595 0.2515; 0.7640 0.9890 0.7537; 0.7660 0.9907 0.2506; 0.7380 0.7611 0.0069; 0.7322 0.7643 0.5034; 0.7669 0.4946 0.2455; 0.7308 0.2563 0.0033; 0.7378 0.2525 0.4956; 0.4838 0.9906 0.9988; 0.4858 0.9943 0.5052; 0.5091 0.7603 0.7485; 0.5153 0.7619 0.2487; 0.4854 0.4940 0.0004; 0.5115 0.2571 0.7513; 0.2623 0.9879 0.7505; 0.2602 0.9904 0.2454; 0.2340 0.7530 0.9967; 0.2320 0.7597 0.4977; 0.2647 0.4879 0.7513; 0.2667 0.4941 0.2503; 0.2326 0.2563 0.0015; 0.2368 0.2579 0.5018", "W": "0.7677 0.4877 0.7502; 0.5137 0.2599 0.2520", "O": "0.8594 0.8388 0.8652; 0.8798 0.8564 0.6234; 0.8664 0.8596 0.3771; 0.8689 0.8430 0.1344; 0.9273 0.5751 0.8066; 0.8076 0.5837 0.5875; 0.9287 0.5928 0.3246; 0.8162 0.5860 0.0669; 0.8512 0.3616 0.8662; 0.8870 0.3579 0.6238; 0.8611 0.3617 0.3741; 0.8882 0.3580 0.1207; 0.9195 0.0989 0.7975; 0.8116 0.0886 0.5635; 0.9278 0.0974 0.3251; 0.8029 0.0990 0.0827; 0.6158 0.8790 0.8760; 0.6306 0.9129 0.6262; 0.6162 0.8946 0.3766; 0.6305 0.8993 0.1241; 0.6886 0.6308 0.8158; 0.5744 0.6872 0.5810; 0.6786 0.6521 0.3300; 0.5719 0.6590 0.0705; 0.6166 0.3966 0.8708; 0.6564 0.3869 0.6377; 0.6118 0.3750 0.3567; 0.6311 0.3902 0.1247; 0.6701 0.1483 0.8376; 0.5638 0.1689 0.5685; 0.6714 0.1584 0.3158; 0.5552 0.1663 0.0872; 0.3659 0.8574 0.8762; 0.3831 0.8606 0.6265; 0.3653 0.8677 0.3742; 0.3885 0.8557 0.1221; 0.4334 0.5931 0.8230; 0.3032 0.6047 0.5879; 0.4236 0.6007 0.2994; 0.3157 0.5835 0.0637; 0.3679 0.3579 0.8810; 0.3722 0.3434 0.6341; 0.3700 0.3417 0.3616; 0.3947 0.3505 0.1307; 0.4295 0.0904 0.8205; 0.3170 0.0877 0.5667; 0.4402 0.1073 0.3123; 0.3164 0.0859 0.0677; 0.1273 0.8766 0.8615; 0.1303 0.8929 0.6206; 0.1111 0.8956 0.3726; 0.1453 0.8768 0.1315; 0.1681 0.6407 0.8306; 0.0564 0.6627 0.5668; 0.1783 0.6563 0.3255; 0.0608 0.6591 0.0711; 0.1108 0.3830 0.8761; 0.1322 0.3965 0.6240; 0.1183 0.3935 0.3768; 0.1387 0.4045 0.1236; 0.1769 0.1508 0.8274; 0.0692 0.1600 0.5694; 0.1849 0.1548 0.3261; 0.0803 0.1739 0.0891"}}, "notes_on_the_results": {"doubts": ["The polar phase's softest strain has a modulus of 71 GPa in r²SCAN+rVV10, 43 GPa in r²SCAN, 68 GPa in PBEsol, 75 GPa in LDA and 50 GPa in HSE06, so the constants d that involve it are uncertain.", "In r²SCAN and HSE06 the tetragonal cell has distorted with the cell's own period, and only 50 to 75% of the Hf and Zr that could have eight bonds keep them. That can halve its permittivity. The other methods are in a less distorted form."]}, "run_times": ["one phase's search with PET-MAD, and its r²SCAN+rVV10 relaxations in our DFT code, 6 runs (96 atoms): 259 to 783 s each on 8 vCPUs (AMD EPYC, Intel Xeon).", "r²SCAN+rVV10 relaxations and responses to fields and strains, for 3 phases, in our DFT code (96 atoms): 2,595 s on 16 vCPUs (AMD EPYC).", "the phases relaxed again in r²SCAN, in our DFT code, with steps from PET-MAD (96 atoms): 263 s on 8 vCPUs (Intel Xeon).", "r²SCAN relaxations and responses to fields and strains, for 3 phases, in our DFT code (96 atoms): 1,693 s on 16 vCPUs (AMD EPYC).", "the phases relaxed again in PBEsol, in our DFT code, with steps from PET-MAD (96 atoms): 311 s on 8 vCPUs (Intel Xeon).", "PBEsol relaxations and responses to fields and strains, for 3 phases, in our DFT code (96 atoms): 3,048 s on 16 vCPUs (Intel Xeon).", "the phases relaxed again in LDA, in our DFT code, with steps from PET-MAD (96 atoms): 194 s on 8 vCPUs (AMD EPYC).", "LDA relaxations and responses to fields and strains, for 3 phases, in our DFT code (96 atoms): 1,057 s on 16 vCPUs (AMD EPYC).", "HSE06 relaxations and responses to fields and strains, for 3 phases, in our DFT code (96 atoms): 384 s on one H100."]}